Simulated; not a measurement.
{"formula": "BaS2", "space_group": "C2/c", "property": "point defect", "of": {"defect": "Br on S's site"}, "method": {"name": "HSE06 supercell at one k-point, with the atoms held where r²SCAN+rVV10 left them after a search in PBEsol, and corrected for its size", "program": "VASP 6.6.1, with our DFT code for the band gap and the permittivities, and pydefect 0.10.1 for the correction", "known_error": "Twenty donors' levels were 0.13 eV from measured ones on average, but the eight deeper than 0.1 eV were 0.3 off and the worst 1.2."}, "notes": ["Charges from +1 to −1 were calculated, in a supercell of 48 atoms whose images lie 9.5 Å apart. There, at one mean-value k-point, away from Γ, VASP relaxed eleven defect structures with PBEsol, and then, with r²SCAN+rVV10, the best at each charge that the defect held. A relaxation stops, often at its first step in the second functional, once it is predicted to gain under 4 meV more in the first or 8 meV in the second, and that gain is counted. One that runs out of steps may have up to 50 meV left. The size correction (after Kumagai and Oba) uses a static permittivity of 8.1 to 10.0 by axis.", "Only the nearest neighbours are listed, so longer bonds may be left out.", "The remaining notes are on the crystal's structure and ground state.", "The gap in r²SCAN+rVV10 is typically 20 to 30% too narrow, by our tests."], "caution": "Some of these results are doubtful; see the notes after them.", "structure": {"cell": {"a": 9.302, "b": 4.739, "c": 9.03, "beta": 118.32}, "sites": [["Ba", "4e", 0, 0.1437, 0.25], ["S", "8f", 0.1612, 0.353, 0.0221]], "relaxed_in": "r²SCAN+rVV10", "starting_structure": "a measured one from the Crystallography Open Database"}, "values": {"host_band_gap_eV": 2.71, "stable_charges": [1, 0, -1], "transition_levels": [{"charges": "+1/0", "above_valence_band_eV": 1.68, "below_conduction_band_eV": 1.03}, {"charges": "0/-1", "above_valence_band_eV": 1.73, "below_conduction_band_eV": 0.97}]}, "ground_state": {"method": "r²SCAN+rVV10", "program": "our DFT code", "energy_above_hull_meV_per_atom": 6, "magnetic_order": "none"}, "notes_on_the_results": {"notes": ["VASP then ran HSE06 on three of the defect's structures and on the perfect cell, with the atoms held. Those are the states that were stable in r²SCAN or might become so, and the hybrid hasn't tested any other charge. The valence-band top is the perfect cell's highest level, moved by r²SCAN's step from its k-point to the true top, and the gap of 2.7 eV is HSE06's by our DFT code.", "As the Fermi level rises through the gap, the defect's charge goes from +1 to 0, then −1. (+1/0) lies 1.68 eV above the valence-band top and 1.03 eV below the conduction-band bottom. (0/−1) lies 1.73 eV above the valence-band top and 0.97 eV below the conduction-band bottom.", "Counting from the valence-band top, the study from r²SCAN+rVV10's energies, in the same gap, has (+1/0) at 1.53 eV; (0/−1) at 1.71 eV.", "At a charge of +1, it has 4 Ba at 3.19 to 3.31 Å and 2 S at 3.32 to 3.49 Å, where S had 2 S at 2.11 to 3.16 Å and 4 Ba at 3.15 to 3.24 Å, and lies 0.4 Å off the site, and 3 S atoms have moved 0.7 to 0.8 Å off their sites. At a charge of 0, with one unpaired electron and 68% of the atoms' spin on two S, it has 2 S at 2.99 Å and 4 Ba at 3.16 to 3.36 Å, where S had 2 S at 2.11 to 3.16 Å and 4 Ba at 3.15 to 3.24 Å, and lies 0.3 Å off the site. At a charge of −1, it has 4 S at 2.99 to 3.59 Å and 4 Ba at 3.01 to 3.33 Å, where S had 2 S at 2.11 to 3.16 Å and 3 Ba at 3.15 to 3.24 Å, and lies 1.5 Å off the site.", "The charge 0 is stable by only 0.03 eV, which is within this method's error, so it may not be stable at all. In the study in r²SCAN, the last electron at a charge of −1 is bound hardly more deeply, if at all, than one that traps itself in the perfect crystal, which gains 0.87 eV with its self-interaction avoided. So it may belong or pass to the host, and that charge may not be stable. HSE06 often makes so wide a gap too narrow, by a few tenths of an eV or, in the widest, by over 2 eV, so levels may lie further from one edge or both than is given, and one just inside the true gap may be missed.", "The remaining notes are on the crystal's structure and ground state.", "Learned potentials relaxed some other structures of this formula and put them higher, and DFT didn't calculate them, so one may still be lower."]}, "run_times": {"this_property": ["Our DFT code, r²SCAN single point, 2 runs (6 atoms): 5 s (64 k-points) and 9 s (240 k-points) on 4 vCPUs (AMD EPYC).", "Our DFT code, r²SCAN single point with band energies, 3 runs (6 atoms): from 6 s (64 k-points, bands at 20 k-points) to 10 s (64 k-points, bands at 103 k-points) on 4 vCPUs (AMD EPYC), summing to 23 s.", "Our DFT code, HSE06 single point with band energies (6 atoms, 64 k-points, bands at 2 k-points): 34 s on 16 vCPUs (AMD EPYC).", "Our DFT code, r²SCAN DFPT Γ-point phonons, permittivity and Born charges with their ground state (6 atoms, 98 k-points, further k-points of its own for the field's response): 12 s on 16 vCPUs (AMD EPYC).", "pydefect, finite-size charge corrections, 12 runs: 2 s each on 4 vCPUs (AMD EPYC), summing to 24 s.", "Its runs, timed or not, include those on the perfect crystal, and the semilocal search for the defect's structures."]}}